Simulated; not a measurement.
{"formula": "GdErH2Br4", "space_group": "P-6m2", "property": "Bader charges", "method": {"name": "r²SCAN+rVV10, with Bader's analysis of the density", "program": "our DFT code", "known_error": "In our tests on ten compounds of lanthanides with 4f in the core, our DFT code's charge on the lanthanide was 0.03 to 0.08 e higher than VASP's, and no other element's differed by more."}, "notes": ["A Bader charge is not an oxidation state: in a salt it's usually smaller, and in an alloy it also counts how the atoms share the space.", "Our own script averages the atoms' charges, and gives any maximum of the density on a bond between two like atoms of a non-metal or metalloid to those atoms.", "The remaining notes are on the crystal's structure and ground state.", "Er is calculated as trivalent, with its 4f electrons held in the core, so their moment and levels are left out. Its PAW file is pslibrary's, regenerated with an added f projector that was set by agreement with VASP.", "The gap in r²SCAN+rVV10 is usually too narrow, but the 4f levels that are left out, above all Pr's and Tb's, can really lie inside a wide gap, and make the real one narrower still.", "r²SCAN+rVV10 can choose the wrong magnetic order, or give one to a crystal that really has none."], "structure": {"cell": {"a": 3.811, "c": 13.971}, "sites": [["Gd", "1a", 0, 0, 0], ["Er", "1b", 0, 0, 0.5], ["H", "1c", "1/3", "2/3", 0], ["H", "1f", "2/3", "1/3", 0.5], ["Br", "2h", "1/3", "2/3", 0.3655], ["Br", "2i", "2/3", "1/3", 0.1386]], "relaxed_in": "r²SCAN+rVV10", "starting_structure": "a calculated one from the Open Quantum Materials Database"}, "values": {"mean_charges_e": {"Gd": 1.9, "Er": 1.96, "H": -0.62, "Br": -0.66}, "mean_basin_volumes_Å3": {"Gd": 15.6, "Er": 14.2, "H": 7.3, "Br": 32.8}}, "ground_state": {"method": "r²SCAN+rVV10", "program": "our DFT code", "energy_above_hull_meV_per_atom": 3, "magnetic_order_without_the_4f_moments_of_Er": "antiferromagnetic"}, "run_times": {"this_property": ["Our DFT code, r²SCAN+rVV10 single point with Bader charges (32 atoms, 144 k-points, spin-polarised): 2.5 min on 16 vCPUs (Intel Xeon)."]}}